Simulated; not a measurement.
{"formula": "CsMoP2O7", "space_group": "P2_1/c", "property": "effective masses", "method": {"name": "r²SCAN+U without spin–orbit coupling or phonons, as the bare bands' conductivity masses, averaged over each edge's carriers at 300 K", "program": "The DFT code and BoltzTraP2 26.3.1"}, "notes": ["A carrier's mass is the harmonic mean over directions.", "The distance to the next band is the least at one k-point, among the states within 0.1 eV of the edge.", "The moments are held in their order, which a real crystal may have lost at 300 K. Another order, even of nearly the same energy, can halve or double a heavy mass.", "These masses can depend strongly on the U, and with the same U two codes differed by a quarter in one of our tests. Real carriers in such a crystal may hop as small polarons, which are left out.", "Coordinates of k are in the reciprocal axes of the conventional cell.", "The remaining notes are on the crystal's structure and ground state.", "The gap in r²SCAN+U may be too narrow, but a U on Mo or W can also open a gap in a crystal that is really a metal.", "r²SCAN+U can choose the wrong magnetic order, or give one to a crystal that really has none."], "caution": "Some of these results are doubtful; see the notes after them.", "values": {"electron_mass_mₑ": 5.7, "electron_masses_by_direction_mₑ": {"along b": 3.0, "at 3° from the normal to the bc plane": 8.7, "at 3° from c": 13}, "electron_density_of_states_mass_mₑ": 6.2, "effective_density_of_conduction_states_at_300_K_per_cm3": 3.8e+20, "conduction_bottom_at": "zone-boundary point k = (0, 0, 0.5)", "distance_to_the_next_conduction_band_of_its_spin_eV": 0.0, "hole_mass_mₑ": 8.3, "hole_masses_by_direction_mₑ": {"along b": 5.1, "at 2° from a": 8.5, "at 2° from the normal to the ab plane": 21}, "hole_density_of_states_mass_mₑ": 13, "effective_density_of_valence_states_at_300_K_per_cm3": 1.2e+21, "valence_top_at": "zone-boundary point k = (0.5, 0.5, −0.5)", "distance_to_the_next_valence_band_of_its_spin_eV": 0.0}, "structure": {"cell": {"a": 7.749, "b": 10.435, "c": 8.549, "beta": 104.76}, "sites": [["Cs", "4e", 0.1955, 0.1923, 0.0483], ["Mo", "4e", 0.2378, 0.6008, 0.2581], ["P", "4e", 0.1293, 0.5977, 0.8284], ["P", "4e", 0.4284, 0.6306, 0.6864], ["O", "4e", 0.0035, 0.0036, 0.7723], ["O", "4e", 0.0853, 0.7324, 0.7598], ["O", "4e", 0.144, 0.5895, 0.0062], ["O", "4e", 0.3217, 0.5594, 0.8022], ["O", "4e", 0.3229, 0.6028, 0.5155], ["O", "4e", 0.3858, 0.0734, 0.767], ["O", "4e", 0.4414, 0.7276, 0.2311]], "relaxed_in": "r²SCAN+U (U = 2.7 eV on Mo)", "starting_structure": "a calculated one from the Materials Project"}, "ground_state": {"method": "r²SCAN+U", "program": "dft", "energy_above_hull_meV_per_atom": 0, "magnetic_order": "antiferromagnetic"}, "notes_on_the_results": {"notes": ["The valence band comes within 0.02 eV of its top at the zone-boundary point k = (0, 0, 0.5) too.", "Two bands of one spin meet at the valence top, to within 5 meV."], "on_the_method": {"known_error": "We have no test on magnets or on bands as narrow as its electrons' and holes', whose masses depend strongly on the functional and the U, and whose real carriers often hop as small polarons."}}, "run_times": {"this_property": ["r²SCAN+U single point with band energies, 6 runs (44 atoms, 72 k-points, spin-polarised): from 87 s (bands at 1 k-point) to 12 min (bands at 320 k-points) on 16 vCPUs (AMD EPYC), summing to 37 min.", "BoltzTraP2, band interpolation and Boltzmann transport (44 atoms, 30 bands, 478 irreducible k-points): 9 s on 4 vCPUs (AMD EPYC).", "Together these used 10 vCPU-hours."]}}